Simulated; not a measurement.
{"formula": "Nb5VMo4", "space_group": "P4/mmm", "property": "magnetic ground state among collinear orders", "method": {"name": "r²SCAN", "program": "dft", "known_error": "On metals of V to Ni other than oxides and halides in our tests, it told rightly whether a magnet has a net moment or is an antiferromagnet in 82 of 96, made strong magnets' net moments 14% too large on average, and gave moments to 13 of 22 that have no magnetic order. Its competing phases and elements may have used any of our builds. Put on one zero, their energies agreed within 0.13 meV per atom in nine of ten, but about one magnetic run in fifty ended in another state."}, "notes": ["The moments are spins alone, and a site's is that within a sphere whose radius is about 0.4 of its atom's shortest bond.", "A label such as Mo1 counts that element's sites, in the structure's order.", "Plain r²SCAN's moments in the antiferromagnetic metals that we tested were about right where the measured ones are large, but 1 to 2 μB too high where those are about 2 μB or less. Plain r²SCAN also gives moments, small or large, to many metals that have no magnetic order."], "caution": "Some of these results are doubtful; see the notes after them.", "structure": {"cell": {"a": 3.217, "c": 16.012}, "sites": [["Nb", "1a", 0, 0, 0], ["Nb", "2g", 0, 0, 0.2006], ["Nb", "2g", 0, 0, 0.4], ["V", "1d", 0.5, 0.5, 0.5], ["Mo", "2h", 0.5, 0.5, 0.1005], ["Mo", "2h", 0.5, 0.5, 0.3021]], "relaxed_in": "r²SCAN", "starting_structure": "a calculated one from the Alexandria database"}, "values": {"magnetic_order": "antiferromagnetic", "kind_of_order_is_decided_in_this_method": true, "net_moment_μB_per_formula_unit": 0.0, "site_moments_μB": {"V": [1.35, -1.35], "Mo1": [0.04, -0.04]}, "list_of_orders": [{"order": "the ground state's order (spins opposed in all of the V–V pairs at 3.22 Å, none at 4.55 Å and none at 15.98 Å)", "energy_meV_per_magnetic_atom": -44}, {"order": "spins opposed in all of the V–V pairs at 3.22 Å, none at 4.55 Å and half at 15.98 Å", "energy_meV_per_magnetic_atom": -40}, {"order": "spins opposed in all of the V–V pairs at 3.22 Å, none at 4.55 Å and all at 15.98 Å", "energy_meV_per_magnetic_atom": -34}, {"order": "spins opposed in half of the V–V pairs at 3.22 Å, half at 4.55 Å and none at 15.98 Å", "energy_meV_per_magnetic_atom": -25}, {"order": "parallel spins (0.8 μB on V)", "energy_meV_per_magnetic_atom": 0}]}, "ground_state": {"method": "r²SCAN", "program": "dft", "energy_above_hull_meV_per_atom": 26}, "notes_on_the_results": {"notes": ["By their coarse meshes of k-points, the list's energies can be several meV off.", "Spins are opposed in all of the V–V pairs at 3.22 Å and in none at 4.55 Å. The spins form alternating (110) layers, 2.3 Å apart.", "This is the lowest state found from nine collinear starts. The list's distances and energies, per V, are from rougher runs with fewer k-points, on the structure relaxed from parallel spins. With the two compared states relaxed and with the full k-points, this state lies 30 meV per V below parallel spins. The list leaves out further states, from −13.5 up."]}}